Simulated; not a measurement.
{"formula": "Ti2Co3", "space_group": "I4/mmm", "property": "optical response and colour of a metal", "method": {"name": "r²SCAN", "program": "dft", "known_error": "In our tests on 21 metals, its reflectance near 633 nm missed the measured one by 4 percentage points in the median, but by 19 to 28 in copper, TiN and AuAl₂, and in an earlier test by 38 in VN."}, "notes": ["The spectrum is that of independent particles, without local fields or spin–orbit coupling. The free electrons' damping isn't calculated, but taken as 0.1 eV. The transitions between bands are smeared by 0.1 eV, and their lifetimes, which would smooth peaks and dips, are left out.", "A reflectance is a flat surface's at normal incidence, and the colour is that of its mirror reflection in daylight. They and ε are means over polarisations. The film is free-standing and has that mean ε, and the sunlight is AM1.5G. The sphere is far smaller than the wavelength, and a value for a range is a mean over photon energy.", "These are the figures of the magnetic order that is given, and can change much with that order. The plasma energy and colour can be far off if the moments are false.", "The lowest plasmon is taken as the first energy at which ε₁ rises through zero with an ε₂ under 2, or under 5 if that zero is sharp. The strongest peak of energy loss can lie far higher. Over 8 eV ε₁ often grazes zero, so the plasmon can be many eV wide, and another zero could have counted. Its energy hasn't been tested against measurement.", "The remaining notes are on the crystal's structure and ground state.", "r²SCAN puts the magnetic metals Cr, Fe and Co too low in energy beside many of their compounds, so one that has been made can seem unstable, most of all where that element is among its competing phases.", "r²SCAN can give a metal moments that are too large, or that the real one lacks, and can choose the wrong order."], "structure": {"cell": {"a": 2.984, "c": 14.466}, "sites": [["Ti", "4e", 0, 0, 0.3963], ["Co", "2a", 0, 0, 0], ["Co", "4e", 0, 0, 0.2024]], "relaxed_in": "r²SCAN", "starting_structure": "a calculated one from the Open Quantum Materials Database"}, "values": {"unscreened_plasma_energy_of_free_electrons_eV": 4.06, "least_unscreened_plasma_energy_over_polarisations_eV": 3.46, "polarisation_of_plasmon_and_onset": "across c", "lowest_plasmon_eV": 15.45, "interband_onset_eV": null, "reflectance_percent": {"450 nm": 53, "550 nm": 50, "633 nm": 50, "650 nm": 49}, "permittivity_at_633_nm": {"ε1": 13, "ε2": 21}, "interband_ε2": {"0.5 eV": 33, "0.75 eV": 31, "1 eV": 23, "1.25 eV": 20, "1.5 eV": 18, "2 eV": 22, "3 eV": 28, "5 eV": 9.1}, "colour_CIELAB": {"L*": 76, "a*": 0, "b*": -2, "C*": 2}, "sunlight_absorbed_by_an_opaque_piece_percent": 47, "daylight_through_a_10_nm_film_percent": 19, "width_of_hyperbolic_range_eV": 0.0, "absorption_of_a_small_sphere_in_water_um2_per_um3": {"400 to 700 nm": 8.1, "700 to 1350 nm": 5.1}, "mean_interband_ε2_from_800_to_2500_nm": 25}, "ground_state": {"method": "r²SCAN", "program": "dft", "energy_above_hull_meV_per_atom": 14, "magnetic_order": "ferromagnetic"}, "notes_on_the_results": {"notes": ["The free electrons' plasma energy is 4.06 eV (4.3 across c and 3.5 along c). The plasmon is given for light polarised across c, where the crystal conducts best. That polarisation's ε₁ first rises through zero at 0.86 eV, but with an ε₂ of 28 that is too damped to count as a plasmon. The lowest zero that is sharp, or has little loss, is the plasmon at 15.45 eV.", "Up to 8 eV, the mean ε₂ of the transitions between bands has a local peak of 28 at 3.0 eV. For light polarised across c, the ε₂ of the transitions between bands is already over 1 at 0.3 eV, the lowest energy that is looked at, so no onset is given. A clear window, in which it stays under 1 just above the plasmon, is looked for only where the plasmon lies under 5 eV.", "At 633 nm, depending on the polarisation, it reflects 49% across c and 52% along c, a contrast of 3 points.", "The absorption of a small sphere of it in water has no strong, clear peak between 0.5 and 5 eV, but rises to 53 μm² per μm³ by 5 eV. The sphere's plasmon needs ε₁ near −3.5 and a small ε₂.", "From 0.86 eV to 1.05 eV, ε₁ is negative for one polarisation and positive for another, and that is the widest of several such stretches. But to count as hyperbolic it has to be larger in size than ε₂ in both, and no such range is 0.05 eV wide. Within that stretch it comes nearest at 0.99 eV, where ε is 5.4 + 26i across c and −4.6 + 22i along c.", "The remaining notes are on the crystal's structure and ground state.", "The crystal's relaxation began in space group Cmcm with 10 atoms in the primitive cell, and ended within 0.03 Å of the higher symmetry of space group I4/mmm."]}, "run_times": {"this_property": ["r²SCAN single point with independent-particle optics (5 atoms, 1,440 k-points, 720-point k-mesh for the optics, 88 bands, k·p interpolation between the k-points, spin-polarised): 2.2 min on 4 vCPUs (AMD EPYC)."]}}